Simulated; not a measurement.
{"formula": "Nd2Pt2O7", "space_group": "Fd-3m", "property": "lattice thermal conductivity", "of": {"temperature_K": 600}, "method": {"name": "the phonons' Boltzmann equation with three-phonon, four-phonon and isotope scattering, and wave-like tunnelling between branches, on forces from r²SCAN", "program": "Our DFT code, phono3py 4.13 and FourPhonon 1.3, with our own scripts for the force constants", "known_error": "In our test of r²SCAN near 300 K on 44 crystals that are bonded in three dimensions, it lay typically 13% above single crystals' measured values and 50% above polycrystals', and one in ten was off by a factor of 2."}, "notes": ["The conductivity is a mean over directions, for the perfect lattice as it is at 0 K, whether or not that survives to this temperature.", "The force constants were fitted to the forces in 32 randomly displaced supercells, with Born charges found by perturbation theory in our DFT code with r²SCAN.", "The strongest bonds set the cubic forces' share, which says little of a loosely held atom.", "The carriers' medians are weighted by the heat that each mode carries, and that of the free path needn't be the product of the other two. These medians follow whichever modes still carry the heat, so more scattering can raise them.", "Branches are counted from the lowest at each wavevector.", "The phonons' mesh has 343 wavevectors, and a listed mode's share of the heat is that of all its equivalent wavevectors together. The modes nearest Γ also stand for the longer waves that the mesh misses, so their shares, and those of the lowest frequencies, depend on the mesh.", "Tunnelling between branches is in the conductivity, and is left out of the shares of the heat and of the medians.", "The 4f levels of Nd, which scatter phonons and hold heat in a real crystal, are left out.", "Wavevectors q are in the reciprocal axes of the conventional cell.", "Our tests of these vibrations against measurement had no crystal with a partly filled 4f shell in the core.", "The values leave out spin–orbit coupling.", "The remaining notes are on the crystal's structure and ground state.", "Nd is calculated as trivalent, with its 4f electrons held in the core, so their moment and levels are left out. Its PAW file is pslibrary's, regenerated with an added f projector that was set by agreement with VASP.", "In our tests on compounds of Rh, Ir, Pd, Pt or Au with oxygen or a halogen, the gap in r²SCAN was typically 30 to 50% narrower than HSE06's, which may itself be too wide.", "The ground state's values with spin–orbit coupling are our DFT code's without it, plus the changes that VASP finds in r²SCAN, since our DFT code can't add it with our PAW files that hold 4f electrons in the core."], "structure": {"origin_choice": 2, "cell": {"a": 10.428}, "sites": [["Nd", "16c", 0, 0, 0], ["Pt", "16d", 0.5, 0.5, 0.5], ["O", "8a", 0.125, 0.125, 0.125], ["O", "48f", 0.4161, 0.125, 0.125]], "relaxed_in": "r²SCAN", "starting_structure": "a measured one from the Crystallography Open Database"}, "values": {"conductivity_W_per_m_K": 6.7, "isotopically_pure_conductivity_W_per_m_K": 6.7, "conductivity_in_100_nm_grains_W_per_m_K": 3.9, "frequency_below_which_heat_is_carried_in_100_nm_grains_cm-1": {"50%": 74, "90%": 245}, "percent_of_heat_by_the_lowest_three_branches_in_100_nm_grains": 50, "lattice_thermal_diffusivity_mm2_per_s": 2.2, "isochoric_heat_capacity_MJ_per_m3_K": 2.98, "heat_carriers": {"median_free_path_nm": 68, "median_speed_km_per_s": 2.9, "median_lifetime_ps": 24, "percent_of_heat_capacity_that_carries_half_the_heat": 0.45}, "frequency_below_which_heat_is_carried_cm-1": {"50%": 48, "90%": 180}, "percent_of_heat_by_frequency_cm-1": {"0 to 50": 48, "50 to 100": 29, "100 to 150": 11, "150 to 200": 4, "200 to 250": 2, "250 to 300": 1, "over 300": 4}, "percent_of_heat_by_branch": {"1": 26, "2": 20, "3": 23, "4": 0, "5": 1, "6": 5, "7 to 66": 24}, "modes_that_carry_the_most_heat": [{"branch": 3, "at": "q = (1/7, 1/7, 1/7)", "equivalent_wavevectors": 8, "frequency_cm-1": 47, "speed_km_per_s": 5.9, "lifetime_ps": 35, "percent_of_heat": 11.9}, {"branch": 3, "at": "q = (2/7, 0, 0)", "equivalent_wavevectors": 6, "frequency_cm-1": 51, "speed_km_per_s": 5.5, "lifetime_ps": 47, "percent_of_heat": 10.0}, {"branch": 1, "at": "q = (1/7, 1/7, 1/7)", "equivalent_wavevectors": 8, "frequency_cm-1": 23, "speed_km_per_s": 2.9, "lifetime_ps": 82, "percent_of_heat": 6.9}, {"branch": 2, "at": "q = (1/7, 1/7, 1/7)", "equivalent_wavevectors": 8, "frequency_cm-1": 23, "speed_km_per_s": 2.9, "lifetime_ps": 82, "percent_of_heat": 6.9}, {"branch": 1, "at": "q = (3/7, 1/7, 1/7)", "equivalent_wavevectors": 24, "frequency_cm-1": 45, "speed_km_per_s": 2.9, "lifetime_ps": 26, "percent_of_heat": 4.5}, {"branch": 1, "at": "q = (2/7, 2/7, 0)", "equivalent_wavevectors": 12, "frequency_cm-1": 35, "speed_km_per_s": 2.6, "lifetime_ps": 57, "percent_of_heat": 4.5}, {"branch": 6, "at": "q = (3/7, 1/7, 1/7)", "equivalent_wavevectors": 24, "frequency_cm-1": 86, "speed_km_per_s": 5.2, "lifetime_ps": 7.3, "percent_of_heat": 4.2}, {"branch": 2, "at": "q = (3/7, 1/7, 1/7)", "equivalent_wavevectors": 24, "frequency_cm-1": 47, "speed_km_per_s": 2.8, "lifetime_ps": 22, "percent_of_heat": 3.6}], "heat_capacity_weighted_anharmonic_linewidth_percent_of_frequency": 3.0, "cubic_forces_at_classical_thermal_displacements_percent_of_harmonic": 18, "four_phonon_percent_of_heat_carrying_phonons_scattering": 10, "tunnelling_percent_of_conductivity": 8}, "ground_state": {"method": "r²SCAN", "program": "our DFT code", "energy_above_hull_meV_per_atom": 0, "magnetic_order_without_4f_moments": "none"}, "notes_on_the_results": {"notes": ["The conductivity would be 12% higher without four-phonon scattering, and unchanged in the relaxation-time approximation.", "Our own correction for the longest sound waves, which phono3py's mesh samples poorly, gives 17% of the conductivity.", "The grains' walls are taken to scatter every phonon. The conductivity in grains includes 0.51 W/(m K) of tunnelling, which was calculated again with the walls' scattering added to the modes' widths.", "Tunnelling isn't calculated again for the mean values without four-phonon scattering and with one isotope of each element, but is held at 0.52 W/(m K).", "By the fitted force constants, the lowest optical mode at Γ is 65 cm⁻¹, with 96% of its kinetic energy on Nd; and the lowest mode of the waves that double the cell, at L, is 65 cm⁻¹, moving the atoms mostly across the wavevector, with 76% of its kinetic energy on Nd and 15% on Pt. A mode can be low because its atoms are heavy, so these shares needn't show which atom is held most loosely.", "A separate calculation of its harmonic spectrum, by frozen waves, found no imaginary mode at its own wavevectors."]}, "run_times": {"this_property": ["Drawing of randomly displaced supercells: 1 s on 4 vCPUs (Intel Xeon).", "Our DFT code, r²SCAN single point, 9 runs: from 3 s (110 atoms, 2×2×2 k-mesh) to 5 s (110 atoms, 12 k-points) on one H100 GPU, summing to 34 s.", "Our DFT code, r²SCAN single point, 25 runs: from 11 s (66 atoms, 9 k-points) to 2.3 min (110 atoms, 2×2×2 k-mesh) on 16 vCPUs, summing to 18 min.", "Our DFT code, r²SCAN single point, 2 runs (9 k-points): 21 s (66 atoms) and 71 s (88 atoms) on 4 vCPUs.", "Our DFT code, r²SCAN DFPT permittivity and Born charges with their ground state (22 atoms, 4×4×4 k-mesh, 4×4×4 k-mesh for the field's response in a reduced basis): 2.7 min on 16 vCPUs (Intel Xeon).", "phono3py and FourPhonon, phonon Boltzmann transport with three-phonon scattering and randomly sampled four-phonon processes, after a fit of force constants to given forces (22 atoms, 343 three-phonon q-points): 86 s on 16 vCPUs (AMD EPYC).", "Together these used 6.0 vCPU-hours and 34 s of an H100."]}}